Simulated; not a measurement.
{"formula": "LiBaScS3", "space_group": "Cmcm", "property": "electric field gradients and quadrupole couplings", "method": {"name": "r²SCAN", "program": "dft", "known_error": "In our tests on 74 crystals, 83 quadrupole couplings of various elements lay typically 10% from the measured ones, and within 25% four times in five, though small ones can be far off."}, "notes": ["The gradients are for atoms at rest. Vzz is the tensor's principal value of largest size. A coupling is the size of eQVzz/h, for the isotope's tabulated quadrupole moment Q (Stone, IAEA, INDC(NDS)-0833, 2021). A site's number counts its element's sites in the structure's order.", "The remaining notes are on the crystal's structure and ground state.", "The gap in r²SCAN is typically 20 to 30% too narrow, by our tests."], "caution": "Some of these results are doubtful; see the notes after them.", "structure": {"cell": {"a": 3.965, "b": 13.385, "c": 9.836}, "sites": [["Li", "4c", 0, 0.4702, 0.25], ["Ba", "4c", 0, 0.7442, 0.25], ["Sc", "4a", 0, 0, 0], ["S", "4c", 0, 0.0616, 0.25], ["S", "8f", 0, 0.374, 0.0519]], "relaxed_in": "r²SCAN", "starting_structure": "a calculated one, made by putting other elements into a structure from the Materials Project or the Crystallography Open Database and relaxing it with the learned potential PET-OMat"}, "values": {"sites": {"Li": {"Vzz_1e21_V_per_m2": -0.028, "asymmetry": 0.42, "isotope": "7Li", "quadrupole_coupling_size_MHz": 0.027, "highest_NQR_line_MHz": 0.014}, "Ba": {"Vzz_1e21_V_per_m2": 4.32, "asymmetry": 0.15, "isotope": "137Ba", "quadrupole_coupling_size_MHz": 24.6, "highest_NQR_line_MHz": 12.4}, "Sc": {"Vzz_1e21_V_per_m2": 0.88, "asymmetry": 0.03, "Vzz_axis": "at 84° to its shortest bond (to S)", "isotope": "45Sc", "quadrupole_coupling_size_MHz": 4.68, "highest_NQR_line_MHz": 1.0}, "S1": {"Vzz_1e21_V_per_m2": -1.8, "asymmetry": 0.57, "isotope": "33S", "quadrupole_coupling_size_MHz": 3.02, "highest_NQR_line_MHz": 1.59}, "S2": {"Vzz_1e21_V_per_m2": 1.68, "asymmetry": 0.92, "isotope": "33S", "quadrupole_coupling_size_MHz": 2.82, "highest_NQR_line_MHz": 1.59}}}, "ground_state": {"method": "r²SCAN", "program": "dft", "energy_above_hull_meV_per_atom": 3, "magnetic_order": "none"}, "notes_on_the_results": {"notes": ["Among the atoms of Sc, Vzz lies along 2 different directions.", "Where the asymmetry is near 1, Vzz's sign and axis say little."]}, "run_times": {"this_property": ["r²SCAN single point with electric field gradients (12 atoms, 160 k-points): 16 s on 4 vCPUs (Intel Xeon)."]}}